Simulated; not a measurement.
{"formula": "RhPBr2", "space_group": "P3m1", "property": "band gap", "method": {"name": "HSE06, without phonons or spin–orbit coupling, but for the values that name the coupling", "program": "dft", "known_error": "In our tests on 13 compounds of Ru, Rh or Os without moments, to which it gave under 2.3 eV, HSE06's gap was always wider than the measured one, by 0.35 eV on average."}, "notes": ["The change that spin–orbit coupling makes to the gap is from HSE06 made self-consistent with it."], "values": {"band_gap_eV": 1.92, "gap_type": "indirect", "valence_top_at": "A", "conduction_bottom_at": "H", "least_direct_gap_eV": 2.69, "least_direct_gap_at": "H", "band_gap_with_spin_orbit_eV": 1.69, "least_direct_gap_with_spin_orbit_eV": 2.61}, "structure": {"cell": {"a": 3.552, "c": 8.013}, "sites": [["Rh", "1a", 0, 0, 0], ["P", "1b", "1/3", "2/3", 0.127], ["Br", "1b", "1/3", "2/3", 0.3997], ["Br", "1c", "2/3", "1/3", 0.7862]], "relaxed_in": "r²SCAN+rVV10", "starting_structure": "a calculated one from the Alexandria database"}, "ground_state": {"method": "r²SCAN+rVV10", "program": "dft", "energy_above_hull_meV_per_atom": 0, "band_gap_eV": 1.27, "magnetic_order": "none"}, "run_times": {"this_property": ["HSE06 single point with band energies (4 atoms, 243 k-points, bands at 3 k-points): 14 s on 16 vCPUs (AMD EPYC).", "r²SCAN+SOC single point with band energies (4 atoms, 72 k-points, with a search for the band edges over many further k-points): 8 s on 4 vCPUs (Intel Xeon).", "HSE06+SOC single point with band energies (4 atoms, 243 k-points, bands at 2 k-points): 2.1 min on 16 vCPUs (AMD EPYC).", "r²SCAN single point, 2 runs (4 atoms): 5 s (144 k-points) and 6 s (540 k-points) on 4 vCPUs (Intel Xeon).", "r²SCAN single point with band energies, 2 runs (4 atoms, 144 k-points): 4 s (bands at 6 k-points) and 6 s (bands at 71 k-points) on 4 vCPUs (Intel Xeon).", "Together these used 39 vCPU-minutes."]}}